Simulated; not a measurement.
{"formula": "Mn2FeRh9", "space_group": "P4/mmm", "property": "relaxed structure and formation energy", "method": {"name": "r²SCAN", "program": "dft", "known_error": "On magnetic metals in our tests, it missed measured formation enthalpies by 0.08 eV per atom and volumes by 2% on average. Its competing phases and elements may have used any of our builds. Put on one zero, their energies agreed within 0.13 meV per atom in nine of ten, but about one magnetic run in fifty ended in another state."}, "notes": ["A learned potential took the relaxation's first steps, and DFT finished it. No distortion of lower symmetry was looked for, except any that an order of spins or orbitals brings, so the crystal may be unstable against one.", "The hull is built from a list of measured and predicted phases of these elements, in the same method. Most of those were relaxed by a learned potential and then loosely by DFT, which in a few left the potential's cell as it was.", "In our tests the cohesive energies of 22 transition metals missed by 0.4 eV per atom on average, and a compound carries its elements' errors in proportion.", "The states at the Fermi level are averaged over about 0.1 eV.", "A label such as Rh1 counts that element's sites, in the structure's order.", "The formation energy is relative to antiferromagnetic δ-Mn (lower in r²SCAN than its usual form), ferromagnetic bcc Fe and fcc Rh.", "Our list of phases has no other structure of this formula, so none was compared.", "r²SCAN puts the magnetic metals Cr, Fe and Co too low in energy beside many of their compounds, so one that has been made can seem unstable, most of all where that element is among its competing phases. In our tests, the formation energies of CoSb, Co₂P, Zr₂Co, HfCo₂, FeGe, FeSi and Cr₃Si lay about 0.1 to 0.2 eV per atom above measured ones, but those of Pt's alloys with Cr or Fe (CrPt₃, FePt, FePt₃ and Fe₃Pt) lay about as far below.", "r²SCAN can give a metal moments that are too large, or that the real one lacks, and can choose the wrong order."], "structure": {"cell": {"a": 3.786, "c": 11.412}, "sites": [["Mn", "2g", 0, 0, 0.3325], ["Fe", "1a", 0, 0, 0], ["Rh", "1c", 0.5, 0.5, 0], ["Rh", "2e", 0, 0.5, 0.5], ["Rh", "2h", 0.5, 0.5, 0.3325], ["Rh", "4i", 0, 0.5, 0.1641]], "relaxed_in": "r²SCAN", "before_relaxation": {"source": "a calculated one from the Alexandria database", "space_group": "P4/mmm", "cell": {"a": 3.807, "c": 11.412}, "sites": [["Mn", "2g", 0, 0, 0.3344], ["Fe", "1a", 0, 0, 0], ["Rh", "1c", 0.5, 0.5, 0], ["Rh", "2e", 0, 0.5, 0.5], ["Rh", "2h", 0.5, 0.5, 0.3332], ["Rh", "4i", 0, 0.5, 0.1662]]}}, "values": {"formation_energy_eV_per_atom": -0.187, "energy_above_hull_meV_per_atom": 20, "cohesive_energy_eV_per_atom": 5.19, "band_gap_eV": 0.0, "states_at_fermi_level_per_eV_per_atom": 0.91, "unenhanced_sommerfeld_coefficient_mJ_per_K2_per_mol_of_atoms": 2.15, "density_g_per_cm3": 11.08, "volume_Å3_per_atom": 13.63, "magnetic_order": "antiferromagnetic", "kind_of_order_is_decided_in_this_method": true, "net_moment_μB_per_formula_unit": 0.0, "dimensions_of_bonding": 3, "is_polar": false, "nearest_neighbours_Å": {"Fe–Rh": 2.66, "Rh–Rh": 2.66, "Mn–Rh": 2.68}, "neighbours": {"Mn": "12 Rh (4 at 2.68, 4 at 2.69 and 4 at 2.70 Å) [cuboctahedron]", "Fe": "12 Rh (8 at 2.66 and 4 at 2.68 Å) [cuboctahedron]", "Rh1": "8 Rh at 2.66 Å and 4 Fe at 2.68 Å [cuboctahedron]", "Rh2": "8 Rh (4 at 2.68 and 4 at 2.69 Å) and 4 Mn at 2.69 Å [cuboctahedron]", "Rh3": "4 Mn at 2.68 Å and 8 Rh (4 at 2.69 and 4 at 2.70 Å) [cuboctahedron]", "Rh4": "2 Fe at 2.66 Å, 8 Rh (2 at 2.66, 4 at 2.68 and 2 at 2.70 Å) and 2 Mn at 2.70 Å [cuboctahedron]"}, "shortest_distances_of_other_pairs_Å": {"Mn–Mn": 3.79, "Fe–Fe": 3.79, "Mn–Fe": 3.79}, "lowest_mixture_of_other_formulas": [{"formula": "MnRh7", "space_group": "Fm-3m", "share_of_atoms": 0.667, "formation_energy_eV_per_atom": -0.129, "structure_is_by_analogy": true}, {"formula": "MnFeRh2", "space_group": "P4/mmm", "share_of_atoms": 0.333, "formation_energy_eV_per_atom": -0.363, "structure_is_by_analogy": true}], "energy_above_that_mixture_meV_per_atom": 20}, "run_times": {"relaxation_and_ground_state": ["The learned potential PET-OMat, first guess at the structure, which DFT may not use (12 atoms): 7 s on 4 vCPUs (AMD EPYC).", "r²SCAN single point, 7 runs (12 atoms, spin-polarised): from 16 s (64 k-points) to 21 s (256 k-points, light settings) on 4 vCPUs, summing to 2.2 min.", "r²SCAN single point, 12 runs (spin-polarised): from 9 s (24 atoms, 98 k-points, light settings) to 33 s (24 atoms, 324 k-points) on 16 vCPUs, summing to 3.6 min.", "r²SCAN relaxation, 3 runs (spin-polarised): from 13 s (12 atoms, 256 k-points, 6 steps) to 69 s (24 atoms, 324 k-points, 4 steps) on 16 vCPUs (AMD EPYC), summing to 1.7 min.", "r²SCAN single point with band energies (24 atoms, 324 k-points, bands at 77 k-points, spin-polarised): 53 s on 16 vCPUs (AMD EPYC).", "Together these used 1.8 vCPU-hours."]}}